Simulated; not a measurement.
{"material": "amorphous Y₀.₆Al₀.₄O₁.₅ on Si", "family": "amorphous insulators on silicon, germanium and other cubic channels", "design": {"channel": "Si", "host": "Y", "guest": "Al", "share": 0.4, "nitrogen": 0}, "what": "one cell of amorphous Y₀.₆Al₀.₄O₁.₅", "formula": "Al17Y25O63", "method": "Quenched from the melt with the learned potential PET-MAD, which also gave the vibrations, and relaxed with its cell in r²SCAN (our DFT code). The gap with vibrations is from one snapshot, so its difference from the gap at rest is noisy. A gap is at Γ. It passes over one filled level for every 20 anions, and up to as many empty ones that are spread over fewer than ten atoms. The optical permittivity is from r²SCAN in VASP.", "check_against_measurements": {"summary": "This method failed its check, against internal photoemission from one group on 12 channels and photoemission from seven groups on silicon. Between channels, a change in the insulator's conduction edge over the channel's valence edge was 0.68 eV off (root mean square), where 0.5 was allowed and predicting no change gives 0.70. A change of insulator was 0.69 eV off for electrons, against 0.64, and 0.87 for holes, against 0.92. Without silica, both were about twice as far off as predicting no change. Against internal photoemission, the conduction edges of insulators other than silica lay 0.5 eV too low on silicon, on average, and 0.5 eV too high on germanium. Barriers for holes were 0.7 eV too high on average, and Al₂O₃'s and HfO₂'s on silicon 0.9 to 2.3 eV too high. Nine of the alloy channels weren't compared, SiGe among them. The channel's gap, which the barrier for electrons subtracts, is unchecked, as are the density, the permittivity and the bonds.", "properties": {}}, "caveats": ["By our own rule, a cell is partly crystallised if its cations' strongest Bragg peak is over half a perfect crystal's. Glassy ones have 0.15 to 0.4 of it, and some lie between.", "The hybrid's gaps of these glasses can miss those of real films by about 2 eV either way. Silica's is 9.9 eV against a measured 8.9 (Afanas'ev and Stesmans, 2000)."], "quench_ps": 13.8, "partly_crystallised": false, "density_g_cm3": 4.363, "optical_permittivity_zz": 3.418, "gap_ev": {"r2scan": 4.42, "hse06": 5.411, "dielectric_dependent_pbe0": 6.541, "dielectric_dependent_pbe0_with_vibrations": 6.317}, "cations": {"Al": {"anions_around": 4.294, "median_bond_angstrom": 1.785}, "Y": {"anions_around": 6.64, "median_bond_angstrom": 2.325}}, "largest_force_left_ev_angstrom": 0.025, "structure_from_learned_potential": {"lattice_angstrom": [[11.232, 0.0, 0.0], [0.0, 11.232, 0.0], [0.0, 0.0, 11.232]], "sites_fractional": [["Al", 0.238, 0.345, 0.0638], ["O", 0.5369, 0.6683, 0.3804], ["O", 0.0002, 0.7673, 0.4002], ["Al", 0.3686, 0.9613, 0.5613], ["Y", 0.6804, 0.009, 0.1469], ["O", 0.5847, 0.6435, 0.7202], ["O", 0.1661, 0.1028, 0.3568], ["Y", 0.6655, 0.6364, 0.2238], ["O", 0.9083, 0.3475, 0.1515], ["O", 0.5905, 0.3674, 0.9414], ["O", 0.3853, 0.1054, 0.514], ["O", 0.3136, 0.9016, 0.6928], ["O", 0.8989, 0.0772, 0.408], ["O", 0.2716, 0.6242, 0.3461], ["Y", 0.4817, 0.4277, 0.0877], ["Al", 0.3115, 0.6037, 0.1978], ["Y", 0.4846, 0.2085, 0.877], ["O", 0.4836, 0.2902, 0.3603], ["Al", 0.9282, 0.6251, 0.41], ["Y", 0.0227, 0.7452, 0.1797], ["O", 0.1482, 0.2844, 0.9477], ["Al", 0.63, 0.3013, 0.3024], ["Y", 0.1493, 0.9142, 0.789], ["Y", 0.9544, 0.418, 0.5796], ["O", 0.0845, 0.2842, 0.6606], ["O", 0.1634, 0.2959, 0.1965], ["O", 0.8648, 0.2137, 0.8532], ["Y", 0.3321, 0.2029, 0.2799], ["O", 0.3747, 0.2596, 0.069], ["O", 0.2764, 0.6027, 0.6214], ["O", 0.6303, 0.6498, 0.9924], ["O", 0.6603, 0.9579, 0.3331], ["Al", 0.7819, 0.1464, 0.4885], ["Al", 0.7731, 0.2606, 0.7338], ["O", 0.7841, 0.6769, 0.3618], ["Y", 0.6888, 0.5176, 0.8354], ["O", 0.0085, 0.3083, 0.4152], ["O", 0.577, 0.8223, 0.1635], ["O", 0.6173, 0.4481, 0.2376], ["Y", 0.9942, 0.1878, 0.2317], ["Al", 0.2309, 0.9662, 0.3239], ["O", 0.5545, 0.4549, 0.5393], ["Al", 0.6944, 0.9697, 0.8672], ["Y", 0.885, 0.7671, 0.6845], ["Y", 0.6543, 0.626, 0.5359], ["Y", 0.7616, 0.2695, 0.0335], ["O", 0.8366, 0.9719, 0.7962], ["Al", 0.921, 0.5011, 0.1046], ["O", 0.2725, 0.0359, 0.9204], ["O", 0.3623, 0.9995, 0.239], ["Y", 0.4283, 0.487, 0.4037], ["Y", 0.1775, 0.72, 0.483], ["Al", 0.5128, 0.7402, 0.0485], ["Y", 0.4954, 0.8623, 0.3443], ["O", 0.327, 0.4469, 0.2222], ["O", 0.8549, 0.6012, 0.563], ["O", 0.0584, 0.5502, 0.4788], ["O", 0.6595, 0.0756, 0.5542], ["O", 0.5956, 0.9148, 0.7605], ["O", 0.8477, 0.1118, 0.1122], ["O", 0.0808, 0.7548, 0.6722], ["O", 0.0311, 0.0043, 0.6508], ["O", 0.8436, 0.6499, 0.1011], ["O", 0.6245, 0.2326, 0.7352], ["O", 0.984, 0.5602, 0.2574], ["O", 0.7473, 0.8766, 0.9867], ["O", 0.502, 0.8733, 0.5482], ["O", 0.0805, 0.8449, 0.9822], ["Y", 0.9398, 0.9747, 0.0122], ["O", 0.7501, 0.835, 0.5639], ["O", 0.419, 0.8141, 0.9558], ["Y", 0.4455, 0.7723, 0.7645], ["Y", 0.2569, 0.899, 0.0643], ["O", 0.8168, 0.4096, 0.724], ["O", 0.216, 0.6828, 0.1059], ["Y", 0.2504, 0.3888, 0.6547], ["O", 0.2952, 0.4768, 0.9938], ["O", 0.0447, 0.0704, 0.8648], ["O", 0.7184, 0.2726, 0.427], ["O", 0.6334, 0.0866, 0.9527], ["O", 0.2315, 0.6836, 0.8541], ["O", 0.8206, 0.679, 0.8387], ["O", 0.0536, 0.526, 0.0114], ["Al", 0.1635, 0.6329, 0.7258], ["Y", 0.5206, 0.2433, 0.5641], ["O", 0.864, 0.1846, 0.6249], ["O", 0.2881, 0.8855, 0.446], ["Y", 0.9933, 0.3862, 0.8705], ["O", 0.6356, 0.2095, 0.1769], ["Al", 0.1929, 0.5953, 0.9775], ["O", 0.8867, 0.8859, 0.1894], ["Al", 0.154, 0.1297, 0.9596], ["Al", 0.7738, 0.7212, 0.9796], ["Y", 0.0647, 0.1473, 0.5191], ["Al", 0.6353, 0.9332, 0.6071], ["O", 0.8309, 0.4504, 0.9686], ["O", 0.1612, 0.8653, 0.236], ["O", 0.1009, 0.0744, 0.0963], ["O", 0.4543, 0.6259, 0.1402], ["Al", 0.9348, 0.0891, 0.7516], ["O", 0.3904, 0.2804, 0.7235], ["O", 0.0834, 0.5013, 0.7416], ["Y", 0.8378, 0.8874, 0.3777], ["Y", 0.1353, 0.4379, 0.3355], ["O", 0.275, 0.3709, 0.4643]]}, "structure_after_r2scan": {"lattice_angstrom": [[10.915, 0.062, 0.274], [0.062, 11.254, 0.378], [0.274, 0.378, 11.45]], "sites_fractional": [["Al", 0.2318, 0.35, 0.0573], ["O", 0.5172, 0.6627, 0.3878], ["O", 0.9903, 0.7564, 0.3941], ["Al", 0.3582, 0.9491, 0.568], ["Y", 0.6888, 0.983, 0.1386], ["O", 0.5813, 0.6418, 0.719], ["O", 0.1797, 0.1079, 0.3425], ["Y", 0.6623, 0.6379, 0.2293], ["O", 0.8981, 0.3462, 0.1594], ["O", 0.5905, 0.3661, 0.9387], ["O", 0.3504, 0.1015, 0.5455], ["O", 0.3085, 0.8882, 0.7047], ["O", 0.894, 0.0744, 0.3996], ["O", 0.2567, 0.6041, 0.3256], ["Y", 0.4986, 0.4173, 0.0995], ["Al", 0.3057, 0.5807, 0.1775], ["Y", 0.4758, 0.1987, 0.8904], ["O", 0.4813, 0.2718, 0.3813], ["Al", 0.9153, 0.6143, 0.4015], ["Y", 0.0171, 0.7503, 0.178], ["O", 0.1605, 0.3015, 0.934], ["Al", 0.6291, 0.3041, 0.315], ["Y", 0.1261, 0.9059, 0.7754], ["Y", 0.9404, 0.3959, 0.5745], ["O", 0.0707, 0.2774, 0.6838], ["O", 0.1553, 0.3034, 0.1897], ["O", 0.8717, 0.2251, 0.8635], ["Y", 0.3522, 0.2037, 0.2563], ["O", 0.373, 0.2665, 0.064], ["O", 0.2723, 0.5963, 0.603], ["O", 0.6283, 0.6608, 0.9788], ["O", 0.6539, 0.9514, 0.3258], ["Al", 0.7954, 0.154, 0.4927], ["Al", 0.7664, 0.2572, 0.7493], ["O", 0.7697, 0.6795, 0.3645], ["Y", 0.6839, 0.52, 0.8425], ["O", 0.0175, 0.2928, 0.4244], ["O", 0.5716, 0.8143, 0.1632], ["O", 0.6073, 0.4557, 0.2635], ["Y", 0.9917, 0.183, 0.2402], ["Al", 0.2347, 0.9661, 0.3198], ["O", 0.5367, 0.4391, 0.5469], ["Al", 0.7114, 0.9816, 0.86], ["Y", 0.8839, 0.7194, 0.6579], ["Y", 0.6311, 0.6079, 0.537], ["Y", 0.7599, 0.2696, 0.0398], ["O", 0.8635, 0.0072, 0.802], ["Al", 0.9155, 0.4999, 0.1066], ["O", 0.3151, 0.0673, 0.9343], ["O", 0.3739, 0.9972, 0.2358], ["Y", 0.4193, 0.4767, 0.403], ["Y", 0.1734, 0.7065, 0.4604], ["Al", 0.5095, 0.7382, 0.0517], ["Y", 0.4907, 0.8562, 0.3481], ["O", 0.3402, 0.4234, 0.2374], ["O", 0.8343, 0.5749, 0.5499], ["O", 0.0474, 0.5398, 0.4721], ["O", 0.6611, 0.0792, 0.5483], ["O", 0.6124, 0.9193, 0.7623], ["O", 0.8449, 0.1132, 0.1202], ["O", 0.0798, 0.7575, 0.6556], ["O", 0.0629, 0.0348, 0.6394], ["O", 0.8407, 0.6515, 0.0975], ["O", 0.6193, 0.2115, 0.7434], ["O", 0.9725, 0.5554, 0.2557], ["O", 0.7617, 0.8764, 0.9756], ["O", 0.5045, 0.8774, 0.5548], ["O", 0.0832, 0.8558, 0.9785], ["Y", 0.9468, 0.0002, 0.9984], ["O", 0.7614, 0.8377, 0.5653], ["O", 0.4121, 0.8156, 0.9627], ["Y", 0.4577, 0.7824, 0.7791], ["Y", 0.2575, 0.9134, 0.062], ["O", 0.8062, 0.4096, 0.7333], ["O", 0.2093, 0.6878, 0.1027], ["Y", 0.2442, 0.3937, 0.6696], ["O", 0.2941, 0.4951, 0.0288], ["O", 0.0764, 0.0834, 0.8528], ["O", 0.7358, 0.2818, 0.4213], ["O", 0.6395, 0.0812, 0.9601], ["O", 0.2313, 0.6737, 0.8417], ["O", 0.8319, 0.6743, 0.8335], ["O", 0.0507, 0.5255, 0.0078], ["Al", 0.167, 0.6367, 0.7139], ["Y", 0.5092, 0.2337, 0.5802], ["O", 0.8573, 0.2004, 0.6288], ["O", 0.2876, 0.8833, 0.4476], ["Y", 0.9856, 0.3968, 0.8692], ["O", 0.6064, 0.2458, 0.1764], ["Al", 0.1868, 0.6074, 0.9787], ["O", 0.8765, 0.8874, 0.184], ["Al", 0.176, 0.1444, 0.9466], ["Al", 0.7807, 0.7215, 0.9691], ["Y", 0.152, 0.1694, 0.522], ["Al", 0.6422, 0.935, 0.6066], ["O", 0.8229, 0.4558, 0.9777], ["O", 0.1616, 0.8677, 0.2404], ["O", 0.1097, 0.0822, 0.0822], ["O", 0.4588, 0.6152, 0.1418], ["Al", 0.9716, 0.1278, 0.7374], ["O", 0.3807, 0.2767, 0.7343], ["O", 0.0738, 0.5109, 0.7328], ["Y", 0.8357, 0.8933, 0.378], ["Y", 0.1297, 0.4299, 0.3343], ["O", 0.2576, 0.3566, 0.4866]]}, "run_times": ["r²SCAN and HSE06 on the channel's crystal in our DFT code (8 atoms): 26 s on 16 vCPUs (Intel Xeon).", "melt, quench and vibrations of the glass with PET-MAD, 6 runs (105 atoms): 1,989 to 2,184 s each on 4 vCPUs (AMD EPYC).", "r²SCAN relaxation of the glass in our DFT code, 6 runs (105 atoms): 94 to 702 s each on 16 vCPUs (AMD EPYC, Intel Xeon).", "levels of the glass in our DFT code, once with HSE06 and twice with dielectric-dependent PBE0, 6 runs (105 atoms): 182 to 399 s each on 16 vCPUs (AMD EPYC, Intel Xeon).", "melt and quench of the insulator on the channel with PET-MAD, 10 runs (224 atoms): 549 to 5,176 s each on 16 vCPUs (AMD EPYC, Intel Xeon).", "r²SCAN relaxation of the stack in our DFT code, 10 runs (224 atoms): 84 to 418 s each on 16 vCPUs (AMD EPYC, Intel Xeon)."]}